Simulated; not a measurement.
{"formula": "BaAuIn2Sn", "space_group": "Imm2", "property": "Mössbauer parameters", "of": {"nucleus": "197Au"}, "method": {"name": "r²SCAN", "program": "dft", "known_error": "Those of linear gold(I) were 11 to 38% too small, and those of square-planar gold(III) up to 1.9 mm/s off, most of all where the measured one is near zero."}, "notes": ["Spin–orbit coupling is left out, which can move the gradients at and beside Au, In and Sn. In our tests it moved some heavy elements' by next to nothing, and Bi's in Bi₂Se₃ by over half.", "Where the asymmetry is near 1, the signs and Vzz's axis say little.", "The line was fitted to shifts from −1.47 to +2.45 mm/s, so one outside that range may be further off."], "structure": {"cell": {"a": 4.856, "b": 4.879, "c": 11.858}, "sites": [["Ba", "2a", 0, 0, 0], ["Au", "2a", 0, 0, 0.3737], ["In", "2a", 0, 0, 0.6031], ["In", "2b", 0, 0.5, 0.2555], ["Sn", "2b", 0, 0.5, 0.7552]], "relaxed_in": "r²SCAN", "starting_structure": "a calculated one from the Alexandria database"}, "values": {"sites": {"Au": {"isomer_shift_mm_per_s": null, "quadrupole_splitting_mm_per_s": 0.51, "Vzz_1e21_V_per_m2": 4.23, "asymmetry": 0.95, "Vzz_axis": "along b"}}}, "ground_state": {"method": "r²SCAN", "program": "dft", "energy_above_hull_meV_per_atom": 30, "magnetic_order": "none"}, "notes_on_the_results": {"notes": ["The parameters are for atoms at rest. Velocities are for the γ ray of 77.3 keV. The splitting has the sign of eQVzz, for the ground level's tabulated quadrupole moment Q of +547 mb (Stone, IAEA, INDC(NDS)-0833, 2021).", "At Au the isomer shift comes out as +3.13 mm/s.", "At Au, a coarser mesh of k-points changes the quadrupole splitting by 0.04 mm/s.", "By Löwdin's projections in the DFT code, Au's d orbitals hold 9.62 electrons, and dxy + dx²−y² − (dxz + dyz)/2 − dz² is +0.01, with z along the axis of Vzz. These counts move charge from anions to cations, so they compare only between sites with like neighbours, and to about 0.03 electron. A positive imbalance makes Vzz more positive, but uneven p orbitals, which aren't counted, often outweigh it.", "The isomer shift is against a source in Pt, from the density at the nucleus by a straight line that is fitted to the measured shifts of 12 sites. It misses those by nearly a fifth of their range, so the shift isn't given as a value.", "The remaining notes are on the crystal's structure and ground state.", "The crystal lies 30 meV per atom above another structure of this formula, one from OQMD in space group I4mm."]}, "run_times": {"this_property": ["r²SCAN single point with electric field gradients (5 atoms, 3,087 k-points): 73 s on 4 vCPUs (Intel Xeon).", "r²SCAN single point with electric field gradients on a coarser k-mesh as a check (5 atoms, 1,600 k-points): 33 s on 4 vCPUs (Intel Xeon).", "r²SCAN single point (5 atoms, 600 k-points): 32 s on 4 vCPUs (AMD EPYC).", "Together these used 9.2 vCPU-minutes."]}}